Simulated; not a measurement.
{"formula": "FeNiAu2", "space_group": "P4mm", "property": "orbital make-up of the electronic states", "method": {"name": "r²SCAN, with Löwdin's projections of the states", "program": "our DFT code", "known_error": "In our tests on 61 crystals, our DFT code and VASP agreed within 0.05 eV on a centre and 1 point on a share nine times in ten, but another choice of orbitals often changes a share by 10 to 60% of itself, and typically moves a centre by 0.1 eV, or by 0.3 for an early metal's d and 0.7 for a metal's p."}, "notes": ["Our DFT code projects the states on free atoms' orbitals, made orthogonal by Löwdin's method, and our own script averages over energy, so counts and shares are approximate.", "A shell's centre is the mean energy of the middle 80% of its filled states, over all its element's atoms, and its marks are the means around their 10% and 90% points. Its count includes its share of the bonds, so a formally empty shell has one too.", "Energies are from the Fermi level, and states are counted down to −12 eV. A shell may have gaps between its marks, so its centre is a mean and needn't be a level. Weight in a distant band can pull a mark far out, and the centre too.", "Densities of states are of both spins, and are converged to about 5%, except beside narrow peaks and in dips. Those at the Fermi level are averaged over about 0.1 eV, so beside a steep edge they take in its tail.", "The rest of the states lies in shells that aren't named, such as most elements' outer s, or in no orbital, as between the atoms. Most metals' empty p shells aren't projected on, so their neighbours' counts and shares take in part of that weight.", "These states are calculated without spin–orbit coupling, which would split Au 5d.", "The remaining notes are on the crystal's structure and ground state.", "r²SCAN puts the magnetic metals Cr, Fe and Co too low in energy beside many of their compounds, so one that has been made can seem unstable, most of all where that element is among its competing phases.", "r²SCAN can give a metal moments that are too large, or that the real one lacks, and can choose the wrong order."], "structure": {"cell": {"a": 2.913, "c": 6.87}, "sites": [["Fe", "1a", 0, 0, 0], ["Ni", "1b", 0.5, 0.5, 0.1832], ["Au", "1a", 0, 0, 0.4321], ["Au", "1b", 0.5, 0.5, 0.7399]], "relaxed_in": "r²SCAN", "starting_structure": "a calculated one from the Alexandria database"}, "values": {"filled_shells": {"Fe 3d": {"electrons_per_atom": 6.6, "centre_eV": -3.59, "lower_mark_eV": -5.6, "upper_mark_eV": -1.2}, "Ni 3d": {"electrons_per_atom": 8.9, "centre_eV": -2.08, "lower_mark_eV": -4.2, "upper_mark_eV": -0.9}, "Au 5d": {"electrons_per_atom": 9.7, "centre_eV": -4.69, "lower_mark_eV": -6.5, "upper_mark_eV": -2.5}}, "states_at_the_fermi_level_per_eV_per_atom": 0.44, "mean_states_per_eV_per_atom_in_ranges_from_the_fermi_level": {"−1.5 to 0 eV": 0.76, "−0.3 to 0 eV": 0.48, "0 to 0.3 eV": 0.51, "0 to 1.5 eV": 0.75}, "shares_at_the_fermi_level_percent": {"Fe 3d": 30, "Ni 3d": 25, "Au 5d": 10, "the rest": 34}, "states_at_the_fermi_level_per_eV_per_atom_of_its_element": {"Fe 3d": 0.53, "Ni 3d": 0.45, "Au 5d": 0.09}}, "ground_state": {"method": "r²SCAN", "program": "our DFT code", "energy_above_hull_meV_per_atom": 78, "magnetic_order": "ferromagnetic"}, "notes_on_the_results": {"notes": ["Within 1.5 eV of the Fermi level the density of states, per eV and atom and averaged over about 0.1 eV, is highest (1.17) at −1.30 eV. Within 1.5 eV of the Fermi level it is lowest (0.44) at the Fermi level."]}, "run_times": {"this_property": ["Our DFT code, r²SCAN single point with density of states (4 atoms, 720 k-points, 4,840-point k-mesh for the density of states, spin-polarised): 91 s on 4 vCPUs (AMD EPYC)."]}}